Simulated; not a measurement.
{"material": "amorphous Hf₀.₇Ta₀.₃O₂.₁₅ on Ge", "family": "amorphous insulators on silicon, germanium and other cubic channels", "design": {"channel": "Ge", "host": "Hf", "guest": "Ta", "share": 0.3, "nitrogen": 0}, "what": "one cell of amorphous Hf₀.₇Ta₀.₃O₂.₁₅", "formula": "Hf23Ta10O71", "method": "Quenched from the melt with the learned potential PET-MAD, which also gave the vibrations, and relaxed with its cell in r²SCAN (our DFT code). The gap with vibrations is from one snapshot, so its difference from the gap at rest is noisy. A gap is at Γ. It passes over one filled level for every 20 anions, and up to as many empty ones that are spread over fewer than ten atoms. The optical permittivity is from r²SCAN in VASP.", "check_against_measurements": {"summary": "This method failed its check, against internal photoemission from one group on 12 channels and photoemission from seven groups on silicon. Between channels, a change in the insulator's conduction edge over the channel's valence edge was 0.68 eV off (root mean square), where 0.5 was allowed and predicting no change gives 0.70. A change of insulator was 0.69 eV off for electrons, against 0.64, and 0.87 for holes, against 0.92. Without silica, both were about twice as far off as predicting no change. Against internal photoemission, the conduction edges of insulators other than silica lay 0.5 eV too low on silicon, on average, and 0.5 eV too high on germanium. Barriers for holes were 0.7 eV too high on average, and Al₂O₃'s and HfO₂'s on silicon 0.9 to 2.3 eV too high. Nine of the alloy channels weren't compared, SiGe among them. The channel's gap, which the barrier for electrons subtracts, is unchecked, as are the density, the permittivity and the bonds.", "properties": {}}, "caveats": ["By our own rule, a cell is partly crystallised if its cations' strongest Bragg peak is over half a perfect crystal's. Glassy ones have 0.15 to 0.4 of it, and some lie between.", "The hybrid's gaps of these glasses can miss those of real films by about 2 eV either way. Silica's is 9.9 eV against a measured 8.9 (Afanas'ev and Stesmans, 2000)."], "quench_ps": 13.8, "partly_crystallised": false, "density_g_cm3": 8.583, "optical_permittivity_zz": 4.24, "gap_ev": {"r2scan": 4.232, "hse06": 5.229, "dielectric_dependent_pbe0": 5.868, "dielectric_dependent_pbe0_with_vibrations": 5.892}, "cations": {"Hf": {"anions_around": 6.174, "median_bond_angstrom": 2.094}, "Ta": {"anions_around": 5.8, "median_bond_angstrom": 1.974}}, "largest_force_left_ev_angstrom": 0.05, "structure_from_learned_potential": {"lattice_angstrom": [[11.122, 0.0, 0.0], [0.0, 11.122, 0.0], [0.0, 0.0, 11.122]], "sites_fractional": [["O", 0.9136, 0.1447, 0.8945], ["Hf", 0.65, 0.4996, 0.2068], ["Hf", 0.6188, 0.8742, 0.627], ["O", 0.328, 0.5254, 0.6368], ["Hf", 0.4807, 0.5997, 0.6067], ["O", 0.8731, 0.7869, 0.044], ["O", 0.2492, 0.2796, 0.569], ["Hf", 0.7378, 0.1226, 0.8299], ["O", 0.3425, 0.057, 0.2888], ["O", 0.0255, 0.8757, 0.2624], ["Hf", 0.2889, 0.8868, 0.6004], ["O", 0.1166, 0.8174, 0.6447], ["O", 0.9607, 0.7805, 0.8136], ["O", 0.0715, 0.9878, 0.9328], ["O", 0.818, 0.4695, 0.6217], ["Hf", 0.9944, 0.1458, 0.0647], ["O", 0.3036, 0.8067, 0.7798], ["O", 0.7393, 0.9513, 0.9164], ["Hf", 0.228, 0.3934, 0.6939], ["O", 0.0881, 0.1123, 0.2187], ["O", 0.964, 0.0227, 0.6881], ["Hf", 0.8651, 0.9472, 0.3115], ["O", 0.2168, 0.2982, 0.3237], ["O", 0.1748, 0.7398, 0.9725], ["O", 0.9199, 0.6605, 0.5217], ["O", 0.8301, 0.5607, 0.1575], ["O", 0.6922, 0.4234, 0.026], ["O", 0.1442, 0.2023, 0.9689], ["O", 0.4874, 0.8792, 0.0645], ["O", 0.9267, 0.4207, 0.843], ["Ta", 0.2033, 0.5854, 0.0296], ["Ta", 0.7565, 0.5761, 0.5087], ["Ta", 0.7953, 0.7727, 0.8871], ["O", 0.5629, 0.1754, 0.8646], ["O", 0.5469, 0.0876, 0.152], ["O", 0.6915, 0.9443, 0.2542], ["O", 0.2213, 0.4787, 0.8904], ["Ta", 0.9353, 0.3615, 0.6864], ["O", 0.6183, 0.9545, 0.4769], ["Hf", 0.1338, 0.8466, 0.839], ["O", 0.8954, 0.118, 0.3706], ["O", 0.4204, 0.3603, 0.4107], ["O", 0.3679, 0.013, 0.9148], ["O", 0.4608, 0.8313, 0.2981], ["O", 0.8132, 0.2396, 0.7081], ["Ta", 0.5641, 0.271, 0.0454], ["Hf", 0.2803, 0.3187, 0.9722], ["O", 0.5066, 0.1592, 0.4091], ["O", 0.0018, 0.4104, 0.3801], ["Hf", 0.8827, 0.4544, 0.0123], ["Hf", 0.579, 0.5688, 0.9323], ["O", 0.2018, 0.0186, 0.7404], ["Hf", 0.3173, 0.4567, 0.2926], ["Ta", 0.1771, 0.9621, 0.2964], ["O", 0.4128, 0.6624, 0.9765], ["Hf", 0.3219, 0.1885, 0.435], ["O", 0.9723, 0.244, 0.5456], ["O", 0.2778, 0.6372, 0.1805], ["Ta", 0.9257, 0.6982, 0.1876], ["O", 0.0358, 0.5653, 0.0581], ["O", 0.2434, 0.9155, 0.1466], ["O", 0.869, 0.9299, 0.4963], ["O", 0.596, 0.4746, 0.5293], ["O", 0.3235, 0.2683, 0.8018], ["Ta", 0.5671, 0.2981, 0.4986], ["Hf", 0.939, 0.8266, 0.6256], ["O", 0.7761, 0.6062, 0.9092], ["O", 0.5087, 0.242, 0.6398], ["Hf", 0.4193, 0.1181, 0.7527], ["O", 0.6492, 0.6991, 0.5436], ["O", 0.394, 0.2119, 0.0625], ["Hf", 0.8381, 0.1172, 0.553], ["Hf", 0.4459, 0.8371, 0.8882], ["O", 0.2219, 0.5421, 0.4181], ["Hf", 0.3758, 0.0273, 0.0941], ["Hf", 0.6993, 0.0075, 0.0853], ["Hf", 0.5307, 0.9912, 0.3308], ["O", 0.7213, 0.2399, 0.4829], ["O", 0.4772, 0.4047, 0.9713], ["O", 0.0672, 0.4715, 0.6168], ["O", 0.5815, 0.3308, 0.2024], ["Hf", 0.0488, 0.2258, 0.371], ["O", 0.8229, 0.76, 0.2965], ["O", 0.0379, 0.6391, 0.3029], ["Ta", 0.0656, 0.1063, 0.8003], ["O", 0.1561, 0.0911, 0.4315], ["O", 0.607, 0.6438, 0.1068], ["O", 0.2316, 0.8677, 0.4265], ["O", 0.715, 0.0356, 0.6735], ["Hf", 0.4455, 0.7132, 0.1687], ["O", 0.0818, 0.2717, 0.7495], ["O", 0.4806, 0.5525, 0.27], ["O", 0.5476, 0.5636, 0.7593], ["O", 0.442, 0.7813, 0.5904], ["O", 0.3662, 0.0497, 0.5794], ["O", 0.7741, 0.8033, 0.7075], ["O", 0.5088, 0.9477, 0.7518], ["Ta", 0.0582, 0.5472, 0.4454], ["O", 0.8689, 0.0295, 0.1383], ["O", 0.9376, 0.3101, 0.0992], ["O", 0.613, 0.7581, 0.8784], ["O", 0.7152, 0.1782, 0.022], ["O", 0.7477, 0.5114, 0.3586], ["O", 0.2562, 0.4268, 0.1178]]}, "structure_after_r2scan": {"lattice_angstrom": [[11.1, -0.19, 0.005], [-0.19, 10.894, 0.037], [0.005, 0.037, 11.283]], "sites_fractional": [["O", 0.9126, 0.1439, 0.8957], ["Hf", 0.6536, 0.4978, 0.2048], ["Hf", 0.6214, 0.8771, 0.6239], ["O", 0.3268, 0.5293, 0.634], ["Hf", 0.4833, 0.5997, 0.605], ["O", 0.8711, 0.785, 0.0443], ["O", 0.2479, 0.2775, 0.571], ["Hf", 0.7351, 0.1235, 0.8325], ["O", 0.3388, 0.0576, 0.2902], ["O", 0.0164, 0.8756, 0.2609], ["Hf", 0.29, 0.8756, 0.5928], ["O", 0.117, 0.8182, 0.6458], ["O", 0.963, 0.7802, 0.8143], ["O", 0.0679, 0.9842, 0.9321], ["O", 0.8203, 0.4752, 0.6181], ["Hf", 0.9929, 0.1434, 0.0652], ["O", 0.306, 0.8014, 0.7707], ["O", 0.7419, 0.9508, 0.9171], ["Hf", 0.2281, 0.3919, 0.6943], ["O", 0.083, 0.1142, 0.2206], ["O", 0.9673, 0.0215, 0.69], ["Hf", 0.8571, 0.9464, 0.3144], ["O", 0.2166, 0.3009, 0.3266], ["O", 0.1877, 0.7457, 0.9702], ["O", 0.9252, 0.6665, 0.517], ["O", 0.8338, 0.5562, 0.1575], ["O", 0.6925, 0.4179, 0.025], ["O", 0.1427, 0.2032, 0.9675], ["O", 0.4972, 0.8782, 0.061], ["O", 0.9278, 0.4292, 0.8404], ["Ta", 0.2117, 0.5876, 0.0289], ["Ta", 0.7605, 0.5811, 0.5027], ["Ta", 0.7973, 0.7742, 0.8867], ["O", 0.5585, 0.1694, 0.8666], ["O", 0.5478, 0.0874, 0.1563], ["O", 0.6858, 0.9394, 0.2556], ["O", 0.2246, 0.4796, 0.892], ["Ta", 0.9352, 0.3697, 0.6865], ["O", 0.6246, 0.9657, 0.4766], ["Hf", 0.1393, 0.8481, 0.8368], ["O", 0.8873, 0.1215, 0.3708], ["O", 0.4209, 0.3655, 0.4153], ["O", 0.3641, 0.9986, 0.9186], ["O", 0.4553, 0.836, 0.2927], ["O", 0.8132, 0.2415, 0.7099], ["Ta", 0.5657, 0.2655, 0.0463], ["Hf", 0.2863, 0.3196, 0.9715], ["O", 0.5028, 0.1629, 0.4101], ["O", 0.0037, 0.4137, 0.383], ["Hf", 0.8872, 0.4575, 0.01], ["Hf", 0.582, 0.5647, 0.9316], ["O", 0.2069, 0.0266, 0.7499], ["Hf", 0.3188, 0.46, 0.293], ["Ta", 0.1731, 0.9634, 0.2968], ["O", 0.4097, 0.6569, 0.9807], ["Hf", 0.3189, 0.1899, 0.4369], ["O", 0.9722, 0.2463, 0.5467], ["O", 0.2818, 0.6384, 0.1826], ["Ta", 0.9274, 0.7029, 0.1895], ["O", 0.0413, 0.568, 0.0554], ["O", 0.2357, 0.9148, 0.1481], ["O", 0.8674, 0.9296, 0.4977], ["O", 0.5998, 0.4764, 0.5366], ["O", 0.3229, 0.2679, 0.8016], ["Ta", 0.5665, 0.2995, 0.5037], ["Hf", 0.9394, 0.8317, 0.6296], ["O", 0.7743, 0.6028, 0.908], ["O", 0.5066, 0.2366, 0.6418], ["Hf", 0.4094, 0.1114, 0.7538], ["O", 0.6548, 0.7047, 0.5373], ["O", 0.3922, 0.2034, 0.0598], ["Hf", 0.8343, 0.1192, 0.5536], ["Hf", 0.4452, 0.8303, 0.8854], ["O", 0.2274, 0.5503, 0.4157], ["Hf", 0.3769, 0.0185, 0.0957], ["Hf", 0.693, 0.9977, 0.0855], ["Hf", 0.5307, 0.9962, 0.3329], ["O", 0.7197, 0.2433, 0.4881], ["O", 0.4778, 0.3991, 0.9679], ["O", 0.0711, 0.4773, 0.6148], ["O", 0.5758, 0.329, 0.2008], ["Hf", 0.0451, 0.2271, 0.3739], ["O", 0.8168, 0.7521, 0.2962], ["O", 0.0393, 0.6398, 0.2999], ["Ta", 0.065, 0.1089, 0.8053], ["O", 0.1502, 0.0896, 0.4312], ["O", 0.6098, 0.6408, 0.1019], ["O", 0.2233, 0.8616, 0.4231], ["O", 0.718, 0.0337, 0.6781], ["Hf", 0.4518, 0.7116, 0.1677], ["O", 0.0781, 0.2773, 0.7514], ["O", 0.4864, 0.5549, 0.2706], ["O", 0.5405, 0.5746, 0.7612], ["O", 0.4461, 0.7817, 0.5801], ["O", 0.3613, 0.0443, 0.5774], ["O", 0.7733, 0.8023, 0.7097], ["O", 0.5081, 0.944, 0.7491], ["Ta", 0.0638, 0.5545, 0.4451], ["O", 0.8629, 0.0257, 0.1399], ["O", 0.9373, 0.3094, 0.094], ["O", 0.6145, 0.7577, 0.8855], ["O", 0.713, 0.1727, 0.0215], ["O", 0.7445, 0.5066, 0.359], ["O", 0.2629, 0.4257, 0.117]]}, "run_times": ["r²SCAN and HSE06 on the channel's crystal in our DFT code (8 atoms): 44 s on 16 vCPUs (Intel Xeon).", "melt, quench and vibrations of the glass with PET-MAD, 6 runs (104 atoms): 1,465 to 3,469 s each on 4 vCPUs (AMD EPYC, Intel Xeon).", "r²SCAN relaxation of the glass in our DFT code, 6 runs (104 atoms): 164 to 480 s each on 16 vCPUs (AMD EPYC).", "levels of the glass in our DFT code, once with HSE06 and twice with dielectric-dependent PBE0, 6 runs (104 atoms): 425 to 805 s each on 16 vCPUs (AMD EPYC, Intel Xeon).", "melt and quench of the insulator on the channel with PET-MAD, 10 runs (230 atoms): 439 to 1,492 s each on 16 vCPUs (AMD EPYC, Intel Xeon).", "r²SCAN relaxation of the stack in our DFT code, 10 runs (230 atoms): 470 to 697 s each on 16 vCPUs (AMD EPYC, Intel Xeon)."]}